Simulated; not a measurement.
{"formula": "N2H9InP2O8", "space_group": "Fdd2", "property": "band gap", "method": {"name": "HSE06, without phonons or spin–orbit coupling, but for the values that name the coupling", "program": "dft", "known_error": "In our tests on crystals other than halides to which it gave 4 to 6 eV, HSE06 missed 14 measured band gaps by 0.4 eV on average, nearly always too narrow, and 28 edges of absorption by as much, either way."}, "structure": {"cell": {"a": 9.055, "b": 17.661, "c": 9.842}, "sites": [["N", "16b", 0.0759, 0.101, 0], ["H", "8a", 0, 0, 0.7196], ["H", "16b", 0.0232, 0.3742, 0.5242], ["H", "16b", 0.0739, 0.0763, 0.905], ["H", "16b", 0.1606, 0.1395, -0.0059], ["H", "16b", 0.1474, 0.3107, 0.3232], ["In", "8a", 0, 0, 0.3567], ["P", "16b", 0.0339, 0.2988, 0.8758], ["O", "16b", 0.019, 0.1218, 0.3393], ["O", "16b", 0.0775, 0.2521, 0.751], ["O", "16b", 0.0807, 0.0537, 0.7248], ["O", "16b", 0.0905, 0.247, 0.4444]], "relaxed_in": "r²SCAN", "starting_structure": "a measured one from the Crystallography Open Database"}, "values": {"band_gap_eV": 5.97, "gap_type": "direct", "valence_top_at": "Γ", "conduction_bottom_at": "Γ", "least_direct_gap_eV": 5.97, "band_gap_with_spin_orbit_eV": 5.97}, "ground_state": {"method": "r²SCAN", "program": "dft", "energy_above_hull_meV_per_atom": 0, "band_gap_eV": 4.78, "magnetic_order": "none"}, "notes_on_the_results": {"notes": ["Spin–orbit coupling doesn't change the gap in r²SCAN on this structure, and so is taken not to change HSE06's."]}, "run_times": {"this_property": ["HSE06 single point with band energies (44 atoms, 16 k-points, bands at 1 k-point): 21 s on 16 vCPUs (AMD EPYC).", "r²SCAN+SOC single point with band energies (44 atoms, 32 k-points, with a search for the band edges over many further k-points): 97 s on 16 vCPUs (AMD EPYC).", "Together these used 31 vCPU-minutes.", "Of these, the runs added for a study of the band edges with spin–orbit coupling (methods run: r²SCAN+SOC) used 26 vCPU-minutes.", "A calculation may also rest on runs that weren't added for it."]}}